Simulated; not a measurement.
{"formula": "La3Rh2In4", "space_group": "P-6", "property": "relaxed structure and formation energy", "method": {"name": "r²SCAN", "program": "dft", "known_error": "On alloys and other crystals with few anions or none in our tests, it missed measured formation enthalpies by 0.05 eV per atom and volumes by 1.5% on average. Its competing phases and elements may have used any of our builds. Put on one zero, their energies agreed within 0.13 meV per atom in nine of ten, but about one magnetic run in fifty ended in another state."}, "notes": ["The hull is built from a list of measured and predicted phases of these elements, in the same method. Most of those were relaxed by a learned potential and then loosely by DFT, which in a few left the potential's cell as it was.", "In our tests the cohesive energies of 22 transition metals missed by 0.4 eV per atom on average, and a compound carries its elements' errors in proportion.", "The states at the Fermi level are averaged over about 0.1 eV.", "A label such as Rh1 counts that element's sites, in the structure's order.", "The formation energy is relative to double hcp La, fcc Rh and tetragonal In.", "Our list of phases has no other structure of this formula, so none was compared."], "values": {"formation_energy_eV_per_atom": -0.77, "energy_above_hull_meV_per_atom": 10, "cohesive_energy_eV_per_atom": 4.36, "band_gap_eV": 0.0, "states_at_fermi_level_per_eV_per_atom": 0.57, "unenhanced_sommerfeld_coefficient_mJ_per_K2_per_mol_of_atoms": 1.35, "density_g_per_cm3": 8.01, "volume_Å3_per_atom": 24.92, "magnetic_order": "none", "dimensions_of_bonding": 3, "is_polar": false, "nearest_neighbours_Å": {"Rh–In": 2.81, "La–Rh": 3.01, "In–In": 3.08}, "neighbours": {"La": "3 Rh (2 at 3.01 and 1 at 3.23 Å), 8 In at 3.33 to 3.59 Å and 2 La at 3.82 Å", "Rh1": "6 In at 2.81 Å and 3 La at 3.23 Å", "Rh2": "6 La at 3.01 Å and 3 In at 3.08 Å", "In1": "3 In at 3.08 Å and 6 La at 3.33 Å", "In2": "3 Rh (2 at 2.81 and 1 at 3.08 Å), 3 In (1 at 3.08 and 2 at 3.32 Å) and 6 La (2 at 3.38, 2 at 3.48 and 2 at 3.59 Å)"}, "lowest_mixture_of_other_formulas": [{"formula": "La3RhIn5", "space_group": "P-62m", "share_of_atoms": 0.5, "formation_energy_eV_per_atom": -0.735, "structure_is_from": "Alexandria"}, {"formula": "LaRhIn", "space_group": "Pnma", "share_of_atoms": 0.5, "formation_energy_eV_per_atom": -0.824, "structure_is_by_analogy": true}], "energy_above_that_mixture_meV_per_atom": 10}, "structure": {"cell": {"a": 7.937, "c": 4.111}, "sites": [["La", "3j", 0.0315, 0.4218, 0], ["Rh", "1a", 0, 0, 0], ["Rh", "1d", "1/3", "2/3", 0.5], ["In", "1f", "2/3", "1/3", 0.5], ["In", "3k", 0, 0.7586, 0.5]], "relaxed_in": "r²SCAN", "before_relaxation": {"source": "a guess, made by putting other elements into a known structure and scaling its cell", "space_group": "P-6", "cell": {"a": 8.082, "c": 3.972}, "sites": [["La", "3j", 0.0304, 0.416, 0], ["Rh", "1a", 0, 0, 0], ["Rh", "1d", "1/3", "2/3", 0.5], ["In", "1f", "2/3", "1/3", 0.5], ["In", "3k", 0.0015, 0.747, 0.5]]}}, "notes_on_the_results": {"notes": ["DFT reaches this structure both by itself and after a learned potential has taken the relaxation's first steps. No distortion of lower symmetry was looked for, except any that an order of spins or orbitals brings, so the crystal may be unstable against one.", "No lower state came from starting with parallel spins."]}, "run_times": {"relaxation_and_ground_state": ["The learned potential PET-MAD, first guess at the structure, which DFT may not use (9 atoms): 13 s on 4 vCPUs (AMD EPYC).", "r²SCAN single point, 6 runs (9 atoms): from 12 s (225 k-points, light settings) to 30 s (588 k-points) on 4 vCPUs (AMD EPYC), summing to 2.0 min.", "r²SCAN relaxation, 2 runs (9 atoms): 13 s (225 k-points, 6 steps) and 19 s (588 k-points, 5 steps) on 16 vCPUs (AMD EPYC).", "r²SCAN relaxation (9 atoms, 112 k-points, 5 steps): 20 s on 4 vCPUs (AMD EPYC).", "r²SCAN single point with band energies (9 atoms, 250 k-points, bands at 142 k-points): 18 s on 16 vCPUs (AMD EPYC).", "Together these used 24 vCPU-minutes."]}}